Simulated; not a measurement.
{"formula": "B", "space_group": "Pnnm", "property": "lattice thermal conductivity", "of": {"temperature_K": 600}, "method": {"name": "the phonons' Boltzmann equation with three-phonon, four-phonon and isotope scattering, and wave-like tunnelling between branches, on forces from r²SCAN", "program": "The DFT code, phono3py 4.13 and FourPhonon 1.3, with our own scripts for the force constants", "known_error": "In our test of r²SCAN near 300 K on 44 crystals that are bonded in three dimensions, it lay typically 13% above single crystals' measured values and 50% above polycrystals', and one in ten was off by a factor of 2."}, "notes": ["The conductivity is a mean over directions, for the perfect lattice as it is at 0 K, whether or not that survives to this temperature.", "The force constants were fitted to the forces in 50 randomly displaced supercells.", "The strongest bonds set the cubic forces' share, which says little of a loosely held atom.", "The carriers' medians are weighted by the heat that each mode carries, and that of the free path needn't be the product of the other two. These medians follow whichever modes still carry the heat, so more scattering can raise them.", "Branches are counted from the lowest at each wavevector.", "The phonons' mesh has 175 wavevectors, and a listed mode's share of the heat is that of all its equivalent wavevectors together. The modes nearest Γ also stand for the longer waves that the mesh misses, so their shares, and those of the lowest frequencies, depend on the mesh.", "Tunnelling between branches is in the conductivity, and is left out of the shares of the heat and of the medians.", "The grains' walls are taken to scatter every phonon. The values by axis within one grain have the bulk crystal's tunnelling.", "Wavevectors q are in the reciprocal axes of the conventional cell.", "The remaining notes are on the crystal's structure and ground state.", "A real form can lie above another if it is made at high pressure or temperature. DFT can also misrank two forms, as r²SCAN puts rutile above anatase, and hcp Co above bcc.", "The gap in r²SCAN is typically 20 to 30% too narrow, by our tests."], "caution": "The crystal's structure or ground state is in some doubt; see the notes after the results.", "structure": {"cell": {"a": 5.032, "b": 5.6, "c": 6.935}, "sites": [["B", "4g", 0.1479, 0.2292, 0], ["B", "4g", 0.3302, 0.9807, 0], ["B", "4g", 0.3357, 0.4924, 0], ["B", "8h", 0.1531, 0.4072, 0.2081], ["B", "8h", 0.1606, 0.7192, 0.1253]], "relaxed_in": "r²SCAN", "starting_structure": "a calculated one from the Materials Project"}, "values": {"conductivity_W_per_m_K": 16, "conductivity_by_axis_W_per_m_K": {"a": 22, "b": 15, "c": 11}, "isotopically_pure_conductivity_W_per_m_K": 17, "conductivity_in_100_nm_grains_W_per_m_K": 10, "conductivity_by_axis_within_one_100_nm_grain_W_per_m_K": {"a": 13, "b": 10, "c": 7.7}, "frequency_below_which_heat_is_carried_in_100_nm_grains_cm-1": {"50%": 212, "90%": 507}, "percent_of_heat_by_the_lowest_three_branches_in_100_nm_grains": 61, "lattice_thermal_diffusivity_mm2_per_s": 3.4, "isochoric_heat_capacity_MJ_per_m3_K": 4.68, "heat_carriers": {"median_free_path_nm": 46, "median_speed_km_per_s": 8.9, "median_lifetime_ps": 4.3, "percent_of_heat_capacity_that_carries_half_the_heat": 0.31}, "frequency_below_which_heat_is_carried_cm-1": {"50%": 171, "90%": 419}, "percent_of_heat_by_frequency_cm-1": {"0 to 100": 15, "100 to 200": 45, "200 to 300": 18, "300 to 400": 10, "400 to 500": 6, "500 to 600": 2, "over 600": 5}, "percent_of_heat_by_branch": {"1": 18, "2": 33, "3": 23, "4": 2, "5": 3, "6": 3, "7 to 84": 18}, "modes_that_carry_the_most_heat": [{"branch": 3, "at": "q = (1/7, 0, 0)", "equivalent_wavevectors": 2, "frequency_cm-1": 146, "speed_km_per_s": 15, "lifetime_ps": 12, "percent_of_heat": 7.3}, {"branch": 2, "at": "q = (1/7, 1/5, 0)", "equivalent_wavevectors": 4, "frequency_cm-1": 146, "speed_km_per_s": 8.9, "lifetime_ps": 14, "percent_of_heat": 5.9}, {"branch": 2, "at": "q = (1/7, 0, 0)", "equivalent_wavevectors": 2, "frequency_cm-1": 97, "speed_km_per_s": 9.9, "lifetime_ps": 20, "percent_of_heat": 5.3}, {"branch": 2, "at": "q = (0, 1/5, 0)", "equivalent_wavevectors": 2, "frequency_cm-1": 119, "speed_km_per_s": 9.7, "lifetime_ps": 14, "percent_of_heat": 4.6}, {"branch": 3, "at": "q = (1/7, 1/5, 0)", "equivalent_wavevectors": 4, "frequency_cm-1": 224, "speed_km_per_s": 14, "lifetime_ps": 4.4, "percent_of_heat": 4.4}, {"branch": 1, "at": "q = (1/7, 0, 0)", "equivalent_wavevectors": 2, "frequency_cm-1": 89, "speed_km_per_s": 9.2, "lifetime_ps": 18, "percent_of_heat": 4.0}, {"branch": 1, "at": "q = (0, 0, 1/5)", "equivalent_wavevectors": 2, "frequency_cm-1": 90, "speed_km_per_s": 9.1, "lifetime_ps": 18, "percent_of_heat": 4.0}, {"branch": 3, "at": "q = (1/7, 0, 1/5)", "equivalent_wavevectors": 4, "frequency_cm-1": 189, "speed_km_per_s": 14, "lifetime_ps": 4.3, "percent_of_heat": 3.7}], "heat_capacity_weighted_anharmonic_linewidth_percent_of_frequency": 1.4, "cubic_forces_at_classical_thermal_displacements_percent_of_harmonic": 18, "four_phonon_percent_of_heat_carrying_phonons_scattering": 14, "tunnelling_percent_of_conductivity": 7}, "ground_state": {"method": "r²SCAN", "program": "dft", "energy_above_hull_meV_per_atom": 29, "magnetic_order": "none"}, "notes_on_the_results": {"notes": ["The conductivity would be 24% higher without four-phonon scattering, and unchanged in the relaxation-time approximation.", "Our own correction for the longest sound waves, which phono3py's mesh samples poorly, gives 21% of the conductivity.", "Tunnelling isn't calculated again for the mean values without four-phonon scattering, with one isotope of each element and in grains, but is held at 1.1 W/(m K).", "By the fitted force constants, the lowest optical mode at Γ is 234 cm⁻¹; and the lowest mode of the waves that double the cell, at q = (0, 0, 1/2), is 202 cm⁻¹.", "A separate calculation of its harmonic spectrum, by frozen waves, found no imaginary mode at its own wavevectors.", "The remaining notes are on the crystal's structure and ground state.", "Another structure of this formula, a measured one (COD 9017847) in space group R-3m, lies 29 meV per atom below the crystal."]}, "run_times": {"this_property": ["Drawing of randomly displaced supercells: 4 s on 4 vCPUs (Intel Xeon).", "r²SCAN single point, 54 runs: from 6 s (84 atoms, 12 k-points) to 23 s (140 atoms, 18 k-points) on 16 vCPUs (AMD EPYC), summing to 9.9 min.", "phono3py and FourPhonon, phonon Boltzmann transport with three-phonon scattering and randomly sampled four-phonon processes, after a fit of force constants to given forces (28 atoms, 175 three-phonon q-points): 8.0 min on 16 vCPUs (Intel Xeon).", "Together these used 4.8 vCPU-hours."]}}